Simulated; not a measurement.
{"material": "amorphous Sc₀.₇Al₀.₃O₁.₅ on GaN", "family": "amorphous insulators on GaN and silicon carbide", "design": {"channel": "GaN", "host": "Sc", "guest": "Al", "share": 0.3, "nitrogen": 0}, "what": "one periodic stack of amorphous Sc₀.₇Al₀.₃O₁.₅ and GaN(0001), with two interfaces", "formula": "Al14Ga120Sc32H18N120O78", "method": "Quenched from the melt with the learned potential PET-MAD, and partly relaxed in r²SCAN with the channel's inner planes held. The barriers use this stack's line-up, HSE06 edges for the channel, and dielectric-dependent PBE0 edges for the vibrating glass. The channel is two mirrored halves, whose backs are capped with hydrogen and face each other across a gap.", "check_against_measurements": {"summary": "Barriers for holes were compared with 18 photoemission values from three groups, mostly of simple oxides on GaN. A change of insulator within one group's values was 0.63 eV off, against 1.03 eV for predicting no change, but among the metal oxides alone it was hardly better than predicting no change. Barriers for electrons failed the same check (1.6 eV off, no better than no change), and oxynitrides, the interface's own dipole and the other properties are unchecked.", "properties": {"barrier for holes": {"bar": "missed, with an error in a change of 0.63 eV, where 0.5 was allowed and predicting no change gives 1.03", "least_change_taken_as_resolved": "0.65 eV"}}, "failed": {"barrier for electrons": "an error in a change of 1.63 eV, against a bar of 0.50 and 1.60 for predicting no change"}}, "known_limit": "Against 12 measured cases on GaN and SiC, ten of this method's conduction edges were within about 0.8 eV, as often high as low. MgO's was about 3 eV too low, and that of an oxide of Al and Ti 1.5 eV too high. So a change in the barrier for electrons between insulators was no better than predicting none.", "caveats": ["By our own rule, a cell is partly crystallised if its cations' strongest Bragg peak is over half a perfect crystal's. Glassy ones have 0.15 to 0.4 of it, and some lie between.", "The hybrid's gaps of these glasses can miss those of real films by about 2 eV either way. Silica's is 9.9 eV against a measured 8.9 (Afanas'ev and Stesmans, 2000), and MgO's barriers on GaN are 2.3 eV for holes and 0.1 for electrons, against a measured 1.2 and 2.8 (Supardan and colleagues, 2019)."], "quench_ps": 13.8, "partly_crystallised": false, "strongest_bragg_peak_of_the_cations": 0.431, "barriers_ev": {"electrons": 2.199, "holes": 0.944}, "r2scan_gap_at_one_k_point_ev": 2.395, "largest_force_left_ev_angstrom": 0.052, "structure_from_learned_potential": {"lattice_angstrom": [[9.567, 5.524, 0.0], [-9.567, 5.524, 0.0], [0.0, 0.0, 46.315]], "sites_fractional": [["Ga", 0.001, 0.4977, 0.5979], ["Ga", 0.1687, 0.8343, 0.6067], ["Ga", 0.0015, 0.9971, 0.6048], ["Ga", 0.1726, 0.3325, 0.6049], ["Ga", 0.3382, 0.6663, 0.6059], ["Ga", 0.3361, 0.1658, 0.606], ["Ga", 0.5018, 0.4985, 0.6064], ["Ga", 0.6683, 0.8322, 0.6056], ["Ga", 0.503, 0.0016, 0.6069], ["Ga", 0.6674, 0.3266, 0.6077], ["Ga", 0.8351, 0.6679, 0.6061], ["Ga", 0.8333, 0.1632, 0.6053], ["N", 0.1692, 0.6661, 0.5923], ["N", 0.3353, 0.9984, 0.5922], ["N", 0.1691, 0.1642, 0.5913], ["N", 0.3375, 0.5013, 0.5914], ["N", 0.5016, 0.8344, 0.5922], ["N", 0.5045, 0.3328, 0.5926], ["N", 0.6673, 0.6648, 0.5918], ["N", 0.835, 0.9983, 0.5914], ["N", 0.6683, 0.1654, 0.5915], ["N", 0.8322, 0.4966, 0.5928], ["N", 0.0027, 0.8308, 0.5915], ["N", 0.0028, 0.3311, 0.5918], ["Ga", 0.1693, 0.669, 0.5491], ["Ga", 0.334, 0.0002, 0.5501], ["Ga", 0.1673, 0.1659, 0.5495], ["Ga", 0.3345, 0.5005, 0.5496], ["Ga", 0.5007, 0.8343, 0.55], ["Ga", 0.5005, 0.3333, 0.5503], ["Ga", 0.6662, 0.6664, 0.5499], ["Ga", 0.8333, 0.9992, 0.5496], ["Ga", 0.6663, 0.1664, 0.5498], ["Ga", 0.8306, 0.4993, 0.5493], ["Ga", 0.0005, 0.8331, 0.5497], ["Ga", 0.0003, 0.3309, 0.5488], ["N", 0.0, 0.5, 0.5359], ["N", 0.1667, 0.8333, 0.5359], ["N", 0.0, 0.0, 0.5359], ["N", 0.1667, 0.3333, 0.5359], ["N", 0.3333, 0.6667, 0.5359], ["N", 0.3333, 0.1667, 0.5359], ["N", 0.5, 0.5, 0.5359], ["N", 0.6667, 0.8333, 0.5359], ["N", 0.5, 0.0, 0.5359], ["N", 0.6667, 0.3333, 0.5359], ["N", 0.8333, 0.6667, 0.5359], ["N", 0.8333, 0.1667, 0.5359], ["Ga", 0.0, 0.5, 0.4936], ["Ga", 0.1667, 0.8333, 0.4936], ["Ga", 0.0, 0.0, 0.4936], ["Ga", 0.1667, 0.3333, 0.4936], ["Ga", 0.3333, 0.6667, 0.4936], ["Ga", 0.3333, 0.1667, 0.4936], ["Ga", 0.5, 0.5, 0.4936], ["Ga", 0.6667, 0.8333, 0.4936], ["Ga", 0.5, 0.0, 0.4936], ["Ga", 0.6667, 0.3333, 0.4936], ["Ga", 0.8333, 0.6667, 0.4936], ["Ga", 0.8333, 0.1667, 0.4936], ["N", 0.1667, 0.6667, 0.4798], ["N", 0.3333, 1.0, 0.4798], ["N", 0.1667, 0.1667, 0.4798], ["N", 0.3333, 0.5, 0.4798], ["N", 0.5, 0.8333, 0.4798], ["N", 0.5, 0.3333, 0.4798], ["N", 0.6667, 0.6667, 0.4798], ["N", 0.8333, 1.0, 0.4798], ["N", 0.6667, 0.1667, 0.4798], ["N", 0.8333, 0.5, 0.4798], ["N", 0.0, 0.8333, 0.4798], ["N", 1.0, 0.3333, 0.4798], ["Ga", 0.1667, 0.6667, 0.4376], ["Ga", 0.3333, 1.0, 0.4376], ["Ga", 0.1667, 0.1667, 0.4376], ["Ga", 0.3333, 0.5, 0.4376], ["Ga", 0.5, 0.8333, 0.4376], ["Ga", 0.5, 0.3333, 0.4376], ["Ga", 0.6667, 0.6667, 0.4376], ["Ga", 0.8333, 1.0, 0.4376], ["Ga", 0.6667, 0.1667, 0.4376], ["Ga", 0.8333, 0.5, 0.4376], ["Ga", 0.0, 0.8333, 0.4376], ["Ga", 1.0, 0.3333, 0.4376], ["N", 0.0, 0.5, 0.4237], ["N", 0.1667, 0.8333, 0.4237], ["N", 0.0, 0.0, 0.4237], ["N", 0.1667, 0.3333, 0.4237], ["N", 0.3333, 0.6667, 0.4237], ["N", 0.3333, 0.1667, 0.4237], ["N", 0.5, 0.5, 0.4237], ["N", 0.6667, 0.8333, 0.4237], ["N", 0.5, 0.0, 0.4237], ["N", 0.6667, 0.3333, 0.4237], ["N", 0.8333, 0.6667, 0.4237], ["N", 0.8333, 0.1667, 0.4237], ["Ga", 0.0, 0.5, 0.3815], ["Ga", 0.1667, 0.8333, 0.3815], ["Ga", 0.0, 0.0, 0.3815], ["Ga", 0.1667, 0.3333, 0.3815], ["Ga", 0.3333, 0.6667, 0.3815], ["Ga", 0.3333, 0.1667, 0.3815], ["Ga", 0.5, 0.5, 0.3815], ["Ga", 0.6667, 0.8333, 0.3815], ["Ga", 0.5, 0.0, 0.3815], ["Ga", 0.6667, 0.3333, 0.3815], ["Ga", 0.8333, 0.6667, 0.3815], ["Ga", 0.8333, 0.1667, 0.3815], ["N", 0.1667, 0.6667, 0.3677], ["N", 0.3333, 1.0, 0.3677], ["N", 0.1667, 0.1667, 0.3677], ["N", 0.3333, 0.5, 0.3677], ["N", 0.5, 0.8333, 0.3677], ["N", 0.5, 0.3333, 0.3677], ["N", 0.6667, 0.6667, 0.3677], ["N", 0.8333, 1.0, 0.3677], ["N", 0.6667, 0.1667, 0.3677], ["N", 0.8333, 0.5, 0.3677], ["N", 0.0, 0.8333, 0.3677], ["N", 1.0, 0.3333, 0.3677], ["H", 0.3333, 1.0, 0.3456], ["H", 0.1667, 0.1667, 0.3456], ["H", 0.3333, 0.5, 0.3456], ["H", 0.5, 0.8333, 0.3456], ["H", 0.6667, 0.6667, 0.3456], ["H", 0.6667, 0.1667, 0.3456], ["H", 0.8333, 0.5, 0.3456], ["H", 0.0, 0.8333, 0.3456], ["H", 1.0, 0.3333, 0.3456], ["Ga", 0.0029, 0.4999, 0.9992], ["Ga", 0.1664, 0.8335, 0.9987], ["Ga", 0.0006, 0.9983, 0.9989], ["Ga", 0.165, 0.3341, 0.9998], ["Ga", 0.3317, 0.666, 0.0005], ["Ga", 0.3336, 0.1673, 0.9989], ["Ga", 0.5022, 0.501, 0.0002], ["Ga", 0.6702, 0.8345, 0.003], ["Ga", 0.5001, 0.0043, 0.0012], ["Ga", 0.668, 0.3347, 0.9993], ["Ga", 0.8379, 0.6696, 0.0003], ["Ga", 0.8364, 0.1701, 0.9997], ["N", 0.1665, 0.6678, 0.0135], ["N", 0.331, 0.0001, 0.0134], ["N", 0.1672, 0.1679, 0.013], ["N", 0.3345, 0.5001, 0.0134], ["N", 0.4994, 0.8345, 0.0138], ["N", 0.5004, 0.3332, 0.0133], ["N", 0.669, 0.6651, 0.0146], ["N", 0.8373, 0.0035, 0.0138], ["N", 0.668, 0.169, 0.0139], ["N", 0.8358, 0.5006, 0.013], ["N", 0.0026, 0.8342, 0.0141], ["N", 0.0021, 0.3361, 0.0144], ["Ga", 0.1663, 0.6669, 0.0558], ["Ga", 0.3324, 0.9999, 0.0558], ["Ga", 0.1668, 0.1668, 0.0554], ["Ga", 0.3334, 0.4997, 0.0559], ["Ga", 0.4995, 0.8335, 0.0563], ["Ga", 0.5001, 0.333, 0.0557], ["Ga", 0.6671, 0.6658, 0.0565], ["Ga", 0.8349, 0.0014, 0.056], ["Ga", 0.6673, 0.1673, 0.056], ["Ga", 0.8338, 0.4999, 0.0556], ["Ga", 0.0007, 0.8338, 0.056], ["Ga", 0.0005, 0.334, 0.0561], ["N", 0.0, 0.5, 0.0699], ["N", 0.1667, 0.8333, 0.0699], ["N", 0.0, 0.0, 0.0699], ["N", 0.1667, 0.3333, 0.0699], ["N", 0.3333, 0.6667, 0.0699], ["N", 0.3333, 0.1667, 0.0699], ["N", 0.5, 0.5, 0.0699], ["N", 0.6667, 0.8333, 0.0699], ["N", 0.5, 0.0, 0.0699], ["N", 0.6667, 0.3333, 0.0699], ["N", 0.8333, 0.6667, 0.0699], ["N", 0.8333, 0.1667, 0.0699], ["Ga", 0.0, 0.5, 0.1122], ["Ga", 0.1667, 0.8333, 0.1122], ["Ga", 0.0, 0.0, 0.1122], ["Ga", 0.1667, 0.3333, 0.1122], ["Ga", 0.3333, 0.6667, 0.1122], ["Ga", 0.3333, 0.1667, 0.1122], ["Ga", 0.5, 0.5, 0.1122], ["Ga", 0.6667, 0.8333, 0.1122], ["Ga", 0.5, 0.0, 0.1122], ["Ga", 0.6667, 0.3333, 0.1122], ["Ga", 0.8333, 0.6667, 0.1122], ["Ga", 0.8333, 0.1667, 0.1122], ["N", 0.1667, 0.6667, 0.126], ["N", 0.3333, 1.0, 0.126], ["N", 0.1667, 0.1667, 0.126], ["N", 0.3333, 0.5, 0.126], ["N", 0.5, 0.8333, 0.126], ["N", 0.5, 0.3333, 0.126], ["N", 0.6667, 0.6667, 0.126], ["N", 0.8333, 1.0, 0.126], ["N", 0.6667, 0.1667, 0.126], ["N", 0.8333, 0.5, 0.126], ["N", 0.0, 0.8333, 0.126], ["N", 1.0, 0.3333, 0.126], ["Ga", 0.1667, 0.6667, 0.1682], ["Ga", 0.3333, 1.0, 0.1682], ["Ga", 0.1667, 0.1667, 0.1682], ["Ga", 0.3333, 0.5, 0.1682], ["Ga", 0.5, 0.8333, 0.1682], ["Ga", 0.5, 0.3333, 0.1682], ["Ga", 0.6667, 0.6667, 0.1682], ["Ga", 0.8333, 1.0, 0.1682], ["Ga", 0.6667, 0.1667, 0.1682], ["Ga", 0.8333, 0.5, 0.1682], ["Ga", 0.0, 0.8333, 0.1682], ["Ga", 1.0, 0.3333, 0.1682], ["N", 0.0, 0.5, 0.182], ["N", 0.1667, 0.8333, 0.182], ["N", 0.0, 0.0, 0.182], ["N", 0.1667, 0.3333, 0.182], ["N", 0.3333, 0.6667, 0.182], ["N", 0.3333, 0.1667, 0.182], ["N", 0.5, 0.5, 0.182], ["N", 0.6667, 0.8333, 0.182], ["N", 0.5, 0.0, 0.182], ["N", 0.6667, 0.3333, 0.182], ["N", 0.8333, 0.6667, 0.182], ["N", 0.8333, 0.1667, 0.182], ["Ga", 0.0, 0.5, 0.2243], ["Ga", 0.1667, 0.8333, 0.2243], ["Ga", 0.0, 0.0, 0.2243], ["Ga", 0.1667, 0.3333, 0.2243], ["Ga", 0.3333, 0.6667, 0.2243], ["Ga", 0.3333, 0.1667, 0.2243], ["Ga", 0.5, 0.5, 0.2243], ["Ga", 0.6667, 0.8333, 0.2243], ["Ga", 0.5, 0.0, 0.2243], ["Ga", 0.6667, 0.3333, 0.2243], ["Ga", 0.8333, 0.6667, 0.2243], ["Ga", 0.8333, 0.1667, 0.2243], ["N", 0.1667, 0.6667, 0.2381], ["N", 0.3333, 1.0, 0.2381], ["N", 0.1667, 0.1667, 0.2381], ["N", 0.3333, 0.5, 0.2381], ["N", 0.5, 0.8333, 0.2381], ["N", 0.5, 0.3333, 0.2381], ["N", 0.6667, 0.6667, 0.2381], ["N", 0.8333, 1.0, 0.2381], ["N", 0.6667, 0.1667, 0.2381], ["N", 0.8333, 0.5, 0.2381], ["N", 0.0, 0.8333, 0.2381], ["N", 1.0, 0.3333, 0.2381], ["H", 0.3333, 1.0, 0.2601], ["H", 0.1667, 0.1667, 0.2601], ["H", 0.3333, 0.5, 0.2601], ["H", 0.5, 0.8333, 0.2601], ["H", 0.6667, 0.6667, 0.2601], ["H", 0.6667, 0.1667, 0.2601], ["H", 0.8333, 0.5, 0.2601], ["H", 0.0, 0.8333, 0.2601], ["H", 1.0, 0.3333, 0.2601], ["Sc", 0.5193, 0.3322, 0.6708], ["Sc", 0.032, 0.6507, 0.8328], ["O", 0.7228, 0.7291, 0.8498], ["O", 0.578, 0.0595, 0.7658], ["Al", 0.1758, 0.4828, 0.873], ["Al", 0.0552, 0.1468, 0.8433], ["O", 0.307, 0.0566, 0.7581], ["O", 0.6636, 0.8216, 0.9636], ["O", 0.8343, 0.6763, 0.645], ["O", 0.6637, 0.8302, 0.6455], ["Sc", 0.3391, 0.0082, 0.931], ["O", 0.4581, 0.1777, 0.6991], ["O", 0.1629, 0.8282, 0.9577], ["O", 0.992, 0.5159, 0.7975], ["O", 0.6741, 0.0204, 0.6888], ["O", 0.359, 0.8252, 0.9131], ["Sc", 0.1638, 0.1606, 0.6679], ["O", 0.55, 0.5203, 0.8083], ["O", 0.1023, 0.8313, 0.8019], ["Sc", 0.1849, 0.6753, 0.6739], ["O", 0.3313, 0.6413, 0.8642], ["O", 0.9999, 0.1858, 0.8093], ["O", 0.5072, 0.672, 0.6932], ["O", 0.8352, 0.5818, 0.8464], ["Al", 0.9943, 0.327, 0.9371], ["Sc", 0.321, 0.4881, 0.6711], ["O", 0.5102, 0.0108, 0.647], ["Sc", 0.9964, 0.8184, 0.673], ["Sc", 0.6781, 0.682, 0.9389], ["Sc", 0.3383, 0.0063, 0.6743], ["Sc", 0.1278, 0.8675, 0.7604], ["O", 0.5069, 0.507, 0.9594], ["O", 0.7902, 0.2814, 0.7003], ["Sc", 0.3328, 0.4972, 0.9358], ["O", 0.0033, 0.1859, 0.9165], ["Al", 0.0112, 0.8438, 0.9367], ["O", 0.0056, 0.1536, 0.6902], ["Al", 0.5487, 0.703, 0.7301], ["O", 0.6707, 0.3465, 0.9589], ["O", 0.8848, 0.0335, 0.8595], ["O", 0.0584, 0.4415, 0.7413], ["O", 0.8245, 0.1578, 0.6443], ["O", 0.5074, 0.1734, 0.9146], ["Sc", 0.5178, 0.8497, 0.9442], ["Sc", 0.5082, 0.8438, 0.6706], ["O", 0.3392, 0.1705, 0.9585], ["O", 0.8497, 0.8288, 0.9125], ["O", 0.3382, 0.8267, 0.7709], ["O", 0.155, 0.0694, 0.8369], ["Al", 0.7092, 0.1822, 0.6674], ["O", 0.0175, 0.9869, 0.9598], ["O", 0.1589, 0.991, 0.9161], ["O", 0.1703, 0.829, 0.6465], ["O", 0.2068, 0.8166, 0.8499], ["O", 0.3432, 0.1666, 0.6459], ["Al", 0.6447, 0.4909, 0.7349], ["Al", 0.9059, 0.5654, 0.7726], ["O", 0.5047, 0.495, 0.6466], ["Sc", 0.6768, 0.6641, 0.6702], ["O", 0.3449, 0.8382, 0.6918], ["O", 0.9704, 0.9009, 0.754], ["O", 0.8507, 0.6836, 0.9599], ["Al", 0.8096, 0.7806, 0.7697], ["Sc", 0.1609, 0.1616, 0.9341], ["Sc", 0.5023, 0.3363, 0.9323], ["O", 0.5385, 0.8378, 0.8068], ["O", 0.1371, 0.3258, 0.8548], ["Sc", 0.0609, 0.387, 0.8174], ["O", 0.6762, 0.664, 0.7448], ["Sc", 0.8433, 0.0016, 0.6705], ["O", 0.0031, 0.6463, 0.6891], ["Al", 0.5214, 0.8717, 0.7709], ["Al", 0.7163, 0.6067, 0.8234], ["O", 0.6164, 0.8769, 0.7402], ["Sc", 0.4011, 0.4687, 0.7814], ["Sc", 0.3968, 0.8338, 0.8353], ["O", 0.6636, 0.302, 0.6478], ["O", 0.6692, 0.9981, 0.9174], ["Sc", 0.169, 0.6716, 0.9321], ["O", 0.1601, 0.4937, 0.6896], ["O", 0.5007, 0.0105, 0.9609], ["O", 0.0148, 0.5046, 0.9584], ["O", 0.1725, 0.2262, 0.7512], ["O", 0.2999, 0.322, 0.6958], ["O", 0.058, 0.5058, 0.8513], ["O", 0.6394, 0.4957, 0.6969], ["Sc", 0.821, 0.6724, 0.8831], ["O", 0.4787, 0.3816, 0.7502], ["O", 0.3339, 0.339, 0.9164], ["Sc", 0.2043, 0.6028, 0.764], ["O", 0.1625, 0.4916, 0.9119], ["O", 0.896, 0.151, 0.7446], ["O", 0.5087, 0.6877, 0.9153], ["O", 0.0011, 0.9946, 0.6445], ["O", 0.0513, 0.6681, 0.7498], ["O", 0.8544, 0.3426, 0.9169], ["Sc", 0.3303, 0.2095, 0.7303], ["Sc", 0.9334, 0.4774, 0.7149], ["O", 0.7848, 0.4666, 0.7454], ["O", 0.339, 0.6677, 0.6459], ["Sc", 0.0878, 0.2958, 0.7212], ["O", 0.235, 0.4922, 0.7955], ["O", 0.9911, 0.6839, 0.9134], ["O", 0.3282, 0.6666, 0.9601], ["O", 0.8327, 0.8305, 0.6895], ["O", 0.8224, 0.6485, 0.7904], ["O", 0.5564, 0.8863, 0.8622], ["Sc", 0.6807, 0.1755, 0.9337], ["Al", 0.4134, 0.0193, 0.7791], ["O", 0.3889, 0.013, 0.8164], ["Sc", 0.9814, 0.0828, 0.7724], ["Sc", 0.8437, 0.5017, 0.9354], ["Sc", 0.845, 0.0123, 0.9022], ["O", 0.8022, 0.8989, 0.7937], ["O", 0.848, 0.204, 0.9612], ["Sc", 0.7141, 0.891, 0.8336], ["Sc", 0.7125, 0.1015, 0.7305], ["Al", 0.4506, 0.7626, 0.8884], ["O", 0.1966, 0.3335, 0.6434], ["Al", 0.2127, 0.9559, 0.8286], ["O", 0.4028, 0.6171, 0.7532], ["O", 0.6897, 0.5287, 0.9119], ["O", 0.1672, 0.9984, 0.6917], ["O", 0.1563, 0.3406, 0.9593]]}, "structure_after_r2scan": {"lattice_angstrom": [[9.567, 5.524, 0.0], [-9.567, 5.524, 0.0], [0.0, 0.0, 46.315]], "sites_fractional": [["Ga", 0.9987, 0.4972, 0.5985], ["Ga", 0.1667, 0.8333, 0.6073], ["Ga", 0.9991, 0.9965, 0.6051], ["Ga", 0.1708, 0.3319, 0.605], ["Ga", 0.3356, 0.6652, 0.6062], ["Ga", 0.3339, 0.1644, 0.6065], ["Ga", 0.5008, 0.498, 0.6067], ["Ga", 0.6662, 0.8315, 0.6061], ["Ga", 0.5007, 0.0014, 0.6072], ["Ga", 0.6638, 0.3258, 0.6082], ["Ga", 0.833, 0.6675, 0.6063], ["Ga", 0.8308, 0.1628, 0.6057], ["N", 0.1673, 0.6656, 0.5925], ["N", 0.3332, 0.9974, 0.5925], ["N", 0.1673, 0.1633, 0.5915], ["N", 0.3362, 0.5009, 0.5917], ["N", 0.4995, 0.8339, 0.5926], ["N", 0.5016, 0.3317, 0.5928], ["N", 0.6657, 0.665, 0.5919], ["N", 0.8329, 0.9978, 0.5917], ["N", 0.6659, 0.1651, 0.5916], ["N", 0.8297, 0.496, 0.593], ["N", 0.0012, 0.8305, 0.5917], ["N", 0.0007, 0.3305, 0.592], ["Ga", 0.1689, 0.669, 0.5494], ["Ga", 0.3338, 0.0001, 0.5504], ["Ga", 0.1671, 0.1657, 0.5498], ["Ga", 0.3346, 0.5006, 0.5499], ["Ga", 0.5005, 0.8343, 0.5504], ["Ga", 0.5001, 0.3331, 0.5505], ["Ga", 0.666, 0.6665, 0.5501], ["Ga", 0.8331, 0.9992, 0.5499], ["Ga", 0.6658, 0.1663, 0.5501], ["Ga", 0.8302, 0.4993, 0.5496], ["Ga", 0.0005, 0.8332, 0.55], ["Ga", 0.0001, 0.3309, 0.5491], ["N", 0.0, 0.5, 0.5359], ["N", 0.1667, 0.8333, 0.5359], ["N", 0.0, 0.0, 0.5359], ["N", 0.1667, 0.3333, 0.5359], ["N", 0.3333, 0.6667, 0.5359], ["N", 0.3333, 0.1667, 0.5359], ["N", 0.5, 0.5, 0.5359], ["N", 0.6667, 0.8333, 0.5359], ["N", 0.5, 0.0, 0.5359], ["N", 0.6667, 0.3333, 0.5359], ["N", 0.8333, 0.6667, 0.5359], ["N", 0.8333, 0.1667, 0.5359], ["Ga", 0.0, 0.5, 0.4936], ["Ga", 0.1667, 0.8333, 0.4936], ["Ga", 0.0, 0.0, 0.4936], ["Ga", 0.1667, 0.3333, 0.4936], ["Ga", 0.3333, 0.6667, 0.4936], ["Ga", 0.3333, 0.1667, 0.4936], ["Ga", 0.5, 0.5, 0.4936], ["Ga", 0.6667, 0.8333, 0.4936], ["Ga", 0.5, 0.0, 0.4936], ["Ga", 0.6667, 0.3333, 0.4936], ["Ga", 0.8333, 0.6667, 0.4936], ["Ga", 0.8333, 0.1667, 0.4936], ["N", 0.1667, 0.6667, 0.4798], ["N", 0.3333, 1.0, 0.4798], ["N", 0.1667, 0.1667, 0.4798], ["N", 0.3333, 0.5, 0.4798], ["N", 0.5, 0.8333, 0.4798], ["N", 0.5, 0.3333, 0.4798], ["N", 0.6667, 0.6667, 0.4798], ["N", 0.8333, 1.0, 0.4798], ["N", 0.6667, 0.1667, 0.4798], ["N", 0.8333, 0.5, 0.4798], ["N", 0.0, 0.8333, 0.4798], ["N", 1.0, 0.3333, 0.4798], ["Ga", 0.1667, 0.6667, 0.4376], ["Ga", 0.3333, 1.0, 0.4376], ["Ga", 0.1667, 0.1667, 0.4376], ["Ga", 0.3333, 0.5, 0.4376], ["Ga", 0.5, 0.8333, 0.4376], ["Ga", 0.5, 0.3333, 0.4376], ["Ga", 0.6667, 0.6667, 0.4376], ["Ga", 0.8333, 1.0, 0.4376], ["Ga", 0.6667, 0.1667, 0.4376], ["Ga", 0.8333, 0.5, 0.4376], ["Ga", 0.0, 0.8333, 0.4376], ["Ga", 1.0, 0.3333, 0.4376], ["N", 0.0, 0.5, 0.4237], ["N", 0.1667, 0.8333, 0.4237], ["N", 0.0, 0.0, 0.4237], ["N", 0.1667, 0.3333, 0.4237], ["N", 0.3333, 0.6667, 0.4237], ["N", 0.3333, 0.1667, 0.4237], ["N", 0.5, 0.5, 0.4237], ["N", 0.6667, 0.8333, 0.4237], ["N", 0.5, 0.0, 0.4237], ["N", 0.6667, 0.3333, 0.4237], ["N", 0.8333, 0.6667, 0.4237], ["N", 0.8333, 0.1667, 0.4237], ["Ga", 0.0, 0.5, 0.3815], ["Ga", 0.1667, 0.8333, 0.3815], ["Ga", 0.0, 0.0, 0.3815], ["Ga", 0.1667, 0.3333, 0.3815], ["Ga", 0.3333, 0.6667, 0.3815], ["Ga", 0.3333, 0.1667, 0.3815], ["Ga", 0.5, 0.5, 0.3815], ["Ga", 0.6667, 0.8333, 0.3815], ["Ga", 0.5, 0.0, 0.3815], ["Ga", 0.6667, 0.3333, 0.3815], ["Ga", 0.8333, 0.6667, 0.3815], ["Ga", 0.8333, 0.1667, 0.3815], ["N", 0.1667, 0.6667, 0.3677], ["N", 0.3333, 1.0, 0.3677], ["N", 0.1667, 0.1667, 0.3677], ["N", 0.3333, 0.5, 0.3677], ["N", 0.5, 0.8333, 0.3677], ["N", 0.5, 0.3333, 0.3677], ["N", 0.6667, 0.6667, 0.3677], ["N", 0.8333, 1.0, 0.3677], ["N", 0.6667, 0.1667, 0.3677], ["N", 0.8333, 0.5, 0.3677], ["N", 0.0, 0.8333, 0.3677], ["N", 1.0, 0.3333, 0.3677], ["H", 0.3333, 1.0, 0.3456], ["H", 0.1667, 0.1667, 0.3456], ["H", 0.3333, 0.5, 0.3456], ["H", 0.5, 0.8333, 0.3456], ["H", 0.6667, 0.6667, 0.3456], ["H", 0.6667, 0.1667, 0.3456], ["H", 0.8333, 0.5, 0.3456], ["H", 0.0, 0.8333, 0.3456], ["H", 1.0, 0.3333, 0.3456], ["Ga", 0.0011, 0.5013, 0.9993], ["Ga", 0.1648, 0.8345, 0.999], ["Ga", 0.9993, 0.9992, 0.999], ["Ga", 0.1631, 0.3349, 0.9997], ["Ga", 0.3301, 0.667, 0.0005], ["Ga", 0.332, 0.1684, 0.9988], ["Ga", 0.5001, 0.502, 0.0001], ["Ga", 0.6682, 0.8358, 0.0029], ["Ga", 0.4987, 0.0053, 0.0013], ["Ga", 0.6664, 0.3361, 0.9993], ["Ga", 0.8361, 0.6711, 0.0004], ["Ga", 0.8353, 0.172, 0.9997], ["N", 0.1652, 0.669, 0.0137], ["N", 0.3298, 0.0015, 0.0135], ["N", 0.1658, 0.1691, 0.013], ["N", 0.3328, 0.501, 0.0134], ["N", 0.4978, 0.8356, 0.014], ["N", 0.4991, 0.3345, 0.0133], ["N", 0.6673, 0.6664, 0.0144], ["N", 0.8358, 0.0047, 0.0137], ["N", 0.6668, 0.1704, 0.0139], ["N", 0.8343, 0.502, 0.0131], ["N", 0.0013, 0.8352, 0.0142], ["N", 0.001, 0.3376, 0.0145], ["Ga", 0.166, 0.667, 0.0558], ["Ga", 0.3322, 0.0001, 0.0558], ["Ga", 0.1666, 0.167, 0.0554], ["Ga", 0.3331, 0.4998, 0.0558], ["Ga", 0.4992, 0.8336, 0.0562], ["Ga", 0.4998, 0.3331, 0.0556], ["Ga", 0.6669, 0.6659, 0.0563], ["Ga", 0.8348, 0.0016, 0.0559], ["Ga", 0.6671, 0.1676, 0.0559], ["Ga", 0.8337, 0.5002, 0.0555], ["Ga", 0.0005, 0.8338, 0.056], ["Ga", 0.0004, 0.3342, 0.0561], ["N", 0.0, 0.5, 0.0699], ["N", 0.1667, 0.8333, 0.0699], ["N", 0.0, 0.0, 0.0699], ["N", 0.1667, 0.3333, 0.0699], ["N", 0.3333, 0.6667, 0.0699], ["N", 0.3333, 0.1667, 0.0699], ["N", 0.5, 0.5, 0.0699], ["N", 0.6667, 0.8333, 0.0699], ["N", 0.5, 0.0, 0.0699], ["N", 0.6667, 0.3333, 0.0699], ["N", 0.8333, 0.6667, 0.0699], ["N", 0.8333, 0.1667, 0.0699], ["Ga", 0.0, 0.5, 0.1122], ["Ga", 0.1667, 0.8333, 0.1122], ["Ga", 0.0, 0.0, 0.1122], ["Ga", 0.1667, 0.3333, 0.1122], ["Ga", 0.3333, 0.6667, 0.1122], ["Ga", 0.3333, 0.1667, 0.1122], ["Ga", 0.5, 0.5, 0.1122], ["Ga", 0.6667, 0.8333, 0.1122], ["Ga", 0.5, 0.0, 0.1122], ["Ga", 0.6667, 0.3333, 0.1122], ["Ga", 0.8333, 0.6667, 0.1122], ["Ga", 0.8333, 0.1667, 0.1122], ["N", 0.1667, 0.6667, 0.126], ["N", 0.3333, 1.0, 0.126], ["N", 0.1667, 0.1667, 0.126], ["N", 0.3333, 0.5, 0.126], ["N", 0.5, 0.8333, 0.126], ["N", 0.5, 0.3333, 0.126], ["N", 0.6667, 0.6667, 0.126], ["N", 0.8333, 1.0, 0.126], ["N", 0.6667, 0.1667, 0.126], ["N", 0.8333, 0.5, 0.126], ["N", 0.0, 0.8333, 0.126], ["N", 1.0, 0.3333, 0.126], ["Ga", 0.1667, 0.6667, 0.1682], ["Ga", 0.3333, 1.0, 0.1682], ["Ga", 0.1667, 0.1667, 0.1682], ["Ga", 0.3333, 0.5, 0.1682], ["Ga", 0.5, 0.8333, 0.1682], ["Ga", 0.5, 0.3333, 0.1682], ["Ga", 0.6667, 0.6667, 0.1682], ["Ga", 0.8333, 1.0, 0.1682], ["Ga", 0.6667, 0.1667, 0.1682], ["Ga", 0.8333, 0.5, 0.1682], ["Ga", 0.0, 0.8333, 0.1682], ["Ga", 1.0, 0.3333, 0.1682], ["N", 0.0, 0.5, 0.182], ["N", 0.1667, 0.8333, 0.182], ["N", 0.0, 0.0, 0.182], ["N", 0.1667, 0.3333, 0.182], ["N", 0.3333, 0.6667, 0.182], ["N", 0.3333, 0.1667, 0.182], ["N", 0.5, 0.5, 0.182], ["N", 0.6667, 0.8333, 0.182], ["N", 0.5, 0.0, 0.182], ["N", 0.6667, 0.3333, 0.182], ["N", 0.8333, 0.6667, 0.182], ["N", 0.8333, 0.1667, 0.182], ["Ga", 0.0, 0.5, 0.2243], ["Ga", 0.1667, 0.8333, 0.2243], ["Ga", 0.0, 0.0, 0.2243], ["Ga", 0.1667, 0.3333, 0.2243], ["Ga", 0.3333, 0.6667, 0.2243], ["Ga", 0.3333, 0.1667, 0.2243], ["Ga", 0.5, 0.5, 0.2243], ["Ga", 0.6667, 0.8333, 0.2243], ["Ga", 0.5, 0.0, 0.2243], ["Ga", 0.6667, 0.3333, 0.2243], ["Ga", 0.8333, 0.6667, 0.2243], ["Ga", 0.8333, 0.1667, 0.2243], ["N", 0.1667, 0.6667, 0.2381], ["N", 0.3333, 1.0, 0.2381], ["N", 0.1667, 0.1667, 0.2381], ["N", 0.3333, 0.5, 0.2381], ["N", 0.5, 0.8333, 0.2381], ["N", 0.5, 0.3333, 0.2381], ["N", 0.6667, 0.6667, 0.2381], ["N", 0.8333, 1.0, 0.2381], ["N", 0.6667, 0.1667, 0.2381], ["N", 0.8333, 0.5, 0.2381], ["N", 0.0, 0.8333, 0.2381], ["N", 1.0, 0.3333, 0.2381], ["H", 0.3333, 1.0, 0.2601], ["H", 0.1667, 0.1667, 0.2601], ["H", 0.3333, 0.5, 0.2601], ["H", 0.5, 0.8333, 0.2601], ["H", 0.6667, 0.6667, 0.2601], ["H", 0.6667, 0.1667, 0.2601], ["H", 0.8333, 0.5, 0.2601], ["H", 0.0, 0.8333, 0.2601], ["H", 1.0, 0.3333, 0.2601], ["Sc", 0.5072, 0.3262, 0.6729], ["Sc", 0.014, 0.6513, 0.8328], ["O", 0.7092, 0.7344, 0.8512], ["O", 0.5484, 0.0502, 0.7656], ["Al", 0.1573, 0.4811, 0.8729], ["Al", 0.0365, 0.1464, 0.8429], ["O", 0.285, 0.0639, 0.7603], ["O", 0.6551, 0.8203, 0.9638], ["O", 0.8311, 0.6767, 0.6451], ["O", 0.6596, 0.828, 0.646], ["Sc", 0.333, 0.008, 0.9312], ["O", 0.4532, 0.1697, 0.7007], ["O", 0.1583, 0.8287, 0.9582], ["O", 0.9802, 0.5223, 0.7967], ["O", 0.6666, 0.018, 0.6888], ["O", 0.3506, 0.8244, 0.9134], ["Sc", 0.1599, 0.1594, 0.6676], ["O", 0.5323, 0.5331, 0.8096], ["O", 0.0802, 0.8327, 0.8032], ["Sc", 0.1786, 0.6657, 0.6753], ["O", 0.3132, 0.6388, 0.8648], ["O", 0.99, 0.188, 0.8083], ["O", 0.5033, 0.6705, 0.6935], ["O", 0.8158, 0.5805, 0.8467], ["Al", 0.9895, 0.3278, 0.9367], ["Sc", 0.3236, 0.486, 0.6709], ["O", 0.5067, 0.0102, 0.6474], ["Sc", 0.9932, 0.8173, 0.6729], ["Sc", 0.6713, 0.6826, 0.939], ["Sc", 0.332, 0.0021, 0.6754], ["Sc", 0.1081, 0.8707, 0.7616], ["O", 0.5004, 0.507, 0.9595], ["O", 0.7747, 0.2789, 0.6997], ["Sc", 0.3256, 0.4965, 0.9355], ["O", 0.9953, 0.1837, 0.9166], ["Al", 0.0044, 0.8435, 0.9369], ["O", 0.0025, 0.1561, 0.6894], ["Al", 0.5391, 0.7121, 0.7301], ["O", 0.6661, 0.3481, 0.9591], ["O", 0.8647, 0.0373, 0.8585], ["O", 0.0252, 0.45, 0.7391], ["O", 0.817, 0.1555, 0.6446], ["O", 0.5021, 0.1732, 0.9151], ["Sc", 0.5116, 0.85, 0.9437], ["Sc", 0.5025, 0.8412, 0.6704], ["O", 0.3342, 0.1707, 0.9587], ["O", 0.8423, 0.8303, 0.9127], ["O", 0.3028, 0.8259, 0.7703], ["O", 0.1338, 0.0647, 0.8402], ["Al", 0.6965, 0.1761, 0.6668], ["O", 0.0127, 0.9862, 0.9601], ["O", 0.1525, 0.9893, 0.9165], ["O", 0.1662, 0.8251, 0.647], ["O", 0.1859, 0.8134, 0.8508], ["O", 0.3372, 0.1597, 0.6463], ["Al", 0.6213, 0.4913, 0.7363], ["Al", 0.8803, 0.5652, 0.7738], ["O", 0.5058, 0.4955, 0.6467], ["Sc", 0.6747, 0.6624, 0.6707], ["O", 0.3388, 0.8323, 0.6924], ["O", 0.9509, 0.9049, 0.755], ["O", 0.8446, 0.6848, 0.9601], ["Al", 0.7913, 0.7837, 0.7708], ["Sc", 0.1539, 0.1603, 0.9338], ["Sc", 0.497, 0.3369, 0.9319], ["O", 0.5084, 0.8345, 0.8063], ["O", 0.1191, 0.3253, 0.8545], ["Sc", 0.0442, 0.3872, 0.8171], ["O", 0.6578, 0.6655, 0.746], ["Sc", 0.8374, 0.0008, 0.6711], ["O", 0.9953, 0.6407, 0.6885], ["Al", 0.483, 0.8523, 0.7691], ["Al", 0.6985, 0.6116, 0.8246], ["O", 0.6028, 0.884, 0.7399], ["Sc", 0.3915, 0.4915, 0.7815], ["Sc", 0.378, 0.8356, 0.836], ["O", 0.6541, 0.2987, 0.6479], ["O", 0.6636, 0.9992, 0.9177], ["Sc", 0.1611, 0.6719, 0.9325], ["O", 0.1685, 0.4903, 0.691], ["O", 0.4965, 0.0106, 0.9612], ["O", 0.009, 0.5064, 0.9587], ["O", 0.1454, 0.2284, 0.7471], ["O", 0.3194, 0.3202, 0.6924], ["O", 0.0403, 0.5052, 0.8512], ["O", 0.641, 0.495, 0.6985], ["Sc", 0.8093, 0.6743, 0.8833], ["O", 0.4513, 0.3911, 0.7502], ["O", 0.3273, 0.3378, 0.9166], ["Sc", 0.1668, 0.603, 0.7637], ["O", 0.1495, 0.4872, 0.9123], ["O", 0.8705, 0.1555, 0.7444], ["O", 0.4996, 0.687, 0.915], ["O", 0.9963, 0.9928, 0.6447], ["O", 0.0168, 0.6715, 0.7499], ["O", 0.8488, 0.3434, 0.917], ["Sc", 0.3087, 0.2101, 0.7306], ["Sc", 0.8884, 0.4774, 0.7149], ["O", 0.7519, 0.4571, 0.7489], ["O", 0.3335, 0.6645, 0.6462], ["Sc", 0.0496, 0.2976, 0.7201], ["O", 0.2121, 0.4923, 0.7933], ["O", 0.9845, 0.6853, 0.9141], ["O", 0.323, 0.6666, 0.9603], ["O", 0.8299, 0.8295, 0.6899], ["O", 0.803, 0.6521, 0.7918], ["O", 0.5392, 0.8854, 0.8624], ["Sc", 0.6757, 0.1763, 0.9337], ["Al", 0.3902, 0.0174, 0.7798], ["O", 0.367, 0.0105, 0.8173], ["Sc", 0.9609, 0.0865, 0.7707], ["Sc", 0.8376, 0.5021, 0.9353], ["Sc", 0.8358, 0.0124, 0.9012], ["O", 0.7803, 0.901, 0.7941], ["O", 0.8446, 0.2075, 0.9614], ["Sc", 0.6923, 0.8917, 0.8331], ["Sc", 0.6829, 0.0974, 0.7307], ["Al", 0.4369, 0.7589, 0.8882], ["O", 0.1935, 0.3321, 0.6433], ["Al", 0.1921, 0.9542, 0.83], ["O", 0.398, 0.6507, 0.7552], ["O", 0.6815, 0.5285, 0.9124], ["O", 0.1609, 0.997, 0.6923], ["O", 0.1513, 0.3401, 0.9594]]}, "definitions": "The barrier for holes is the channel's valence edge less the insulator's, and that for electrons is the insulator's conduction edge less the channel's. By our own rule, the glass's valence edge passes over one filled level for every 20 anions, which in oxides usually puts it 0.2 to 0.7 eV under the highest, and with nitrogen can put it further. Its conduction edge passes over up to as many empty levels that are spread over fewer than ten atoms.", "run_times": ["r²SCAN and HSE06 on the channel's crystal (4 atoms): 11 s on 16 vCPUs (Intel Xeon).", "melt, quench and vibrations of the glass with PET-MAD, 6 runs (110 atoms): 3,512 to 3,776 s each on 4 vCPUs (AMD EPYC).", "r²SCAN relaxation of the glass in the DFT code, 6 runs (110 atoms): 151 to 468 s each on 16 vCPUs (AMD EPYC).", "levels of the glass in the DFT code, once with HSE06 and twice with dielectric-dependent PBE0, 6 runs (110 atoms): 297 to 659 s each on 16 vCPUs (AMD EPYC, Intel Xeon).", "melt and quench of the insulator on the channel with PET-MAD, 10 runs (292 atoms): 882 to 1,529 s each on 16 vCPUs (AMD EPYC, Intel Xeon).", "r²SCAN relaxation of the stack in the DFT code, 10 runs (382 atoms): 391 to 1,156 s each on 16 vCPUs (Intel Xeon)."]}